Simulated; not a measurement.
{"formula": "HoPO4", "space_group": "I4_1/amd", "property": "the elastic constants, and the bulk, shear and Young's moduli, in HSE06", "method": {"name": "small strains in HSE06, starting from the crystal as relaxed in HSE06", "program": "dft", "run_in": "HSE06", "as_run": ["The DFT code strained the relaxed crystal in HSE06. Its stresses are corrected for a coarse k-mesh by runs of r²SCAN."], "by_quantity": ["bulk modulus: HSE06, Hill's mean"], "in_general": "The crystal is relaxed in HSE06, with D3 dispersion if its ground state is in HSE06+D3 or has layers, chains or molecules, and strained slightly along each independent direction, in its magnetic order. Each cell's atoms are relaxed on a coarse k-mesh, and r²SCAN's change of stress on a fine one corrects for that, except in magnetic, correlated or nearly gapless insulators. The moduli are Hill's means at 0 K. The DFT code relaxes the crystal and each strained cell's atoms, and gives the stresses. Our own scripts combine them and fit the constants.", "caveats": ["Our PAW files hold the 4f electrons of Ho in the core, as those of a trivalent ion, so its 4f moments and levels are left out unless a method treats that shell by name."]}, "notes": ["The DFT code strained the relaxed crystal in HSE06. Its stresses are corrected for a coarse k-mesh by runs of r²SCAN."], "caution": "Some of these results are doubtful; see the notes after them.", "structure": {"origin_choice": 2, "cell": {"a": 6.882, "c": 5.983}, "sites": [["Ho", "4a", 0, 0.75, 0.125], ["P", "4b", 0, 0.25, 0.375], ["O", "16h", 0, 0.0755, 0.2145]], "relaxed_in": "HSE06", "starting_structure": "a measured one from the Crystallography Open Database"}, "values": {"bulk_modulus_in_HSE06_in_GPa": 151, "shear_modulus_in_HSE06_in_GPa": 69, "Young's_modulus_in_HSE06_in_GPa": 179}, "notes_on_the_results": {"notes": ["Elastic constants in GPa (atoms relaxed under strains of about 1%, x along a and y in the plane of a and b): C₁₁ = 278, C₁₂ = 30.2, C₁₃ = 101, C₃₃ = 390, C₄₄ = 78.9, C₆₆ = 20.2.", "A polycrystal, by Hill's mean: bulk modulus 151 GPa, shear modulus 68.6 GPa, Young's modulus 179 GPa, Poisson's ratio 0.30. The crystal is so anisotropic that the mean is only a rough guide, since Reuss's and Voigt's bounds put the shear modulus between 54.1 and 83.1 GPa.", "Held at the hybrid's lattice and not its own, and with its atoms relaxed, r²SCAN gives a bulk modulus of 155 GPa and a shear modulus of 70.1 GPa."]}, "run_times": {"this_calculation": ["r²SCAN relaxation in a fixed cell for the elastic constants, 3 runs (12 atoms, 5×5×5 k-mesh): from 11 s (3 steps) to 16 s (4 steps) on 4 vCPUs (Intel Xeon), summing to 42 s.", "r²SCAN relaxation in a fixed cell for the elastic constants, 2 runs (12 atoms, 5×5×5 k-mesh): 8 s (5 steps) and 12 s (6 steps) on 16 vCPUs.", "HSE06 relaxation in a fixed cell for the elastic constants, 4 runs (12 atoms, 3×3×3 k-mesh): from 20 s (3 steps) to 97 s (4 steps) on 16 vCPUs, summing to 3.5 min.", "r²SCAN single point for the elastic constants, 8 runs (12 atoms): from 6 s (3×3×3 k-mesh) to 11 s (5×5×5 k-mesh) on 4 vCPUs (Intel Xeon), summing to 65 s.", "Together these used 69 vCPU-minutes."]}}